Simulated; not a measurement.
{"formula": "HfTi7N8", "space_group": "Fm-3m", "property": "surface energy and work function", "of": {"face": "(1 1 1)", "terminations": ["half a plane of Ti, with 4 N at 1.22 Å beneath it as cut", "half a plane of Ti, with 4 N at 1.22 Å beneath it as cut"]}, "method": {"name": "r²SCAN on a slab", "program": "dft", "known_error": "In our r²SCAN tests, work functions were 0.2 eV too low on average and up to 0.7 (37 faces of 16 crystals), and five elements' mean surface energies within 21% of measurement; compounds' are untested."}, "notes": ["The surface stress is rough: in our test on one face of a metal, it went from 0.8 to 1.9 N/m with the mesh and the thickness.", "The cut leaves half of one plane on each side, and a face that ends in a whole plane can have very different values.", "The slab's two sides end in the same planes, but their atoms may lie differently, so its energy and stress are their means, and any pair of numbers has one for each.", "The slab is bare and stoichiometric. A learned potential (PET-OMat) chose its cut and starting positions, from which r²SCAN relaxed it, with its middle held. A reconstruction may have been missed, and no other thickness was tried.", "The values leave out spin–orbit coupling."], "structure": {"cell": {"a": 8.554}, "sites": [["Hf", "4a", 0, 0, 0], ["Ti", "4b", 0.5, 0.5, 0.5], ["Ti", "24d", 0, 0.25, 0.25], ["N", "8c", 0.25, 0.25, 0.25], ["N", "24e", 0.254, 0, 0]], "relaxed_in": "r²SCAN", "starting_structure": "an ordered model of a disordered alloy, made by putting other elements into a structure from the Materials Project or the Crystallography Open Database and relaxing it with the learned potential PET-OMat", "slab": {"atoms": 48, "thickness_A": 14.8, "surface_cell": {"a": 6.05, "b": 6.05, "gamma": 120.0}}}, "values": {"mean_surface_energy_J_per_m2": 3.21, "work_function_eV": [3.74, 3.69], "mean_tensile_surface_stress_averaged_over_directions_N_per_m": -0.6, "outer_atoms_move_out_from_slab_middle_A": [{"Ti": -0.29}, {"Ti": -0.29}]}, "ground_state": {"method": "r²SCAN", "program": "dft", "energy_above_hull_meV_per_atom": 19, "magnetic_order": "none"}, "notes_on_the_results": {"notes": ["The cut breaks 53.7 Ti–Ti (3.02 Å), 37.9 Ti–N (2.10 to 2.14 Å) and 9.5 Hf–Ti (3.02 Å) bonds per nm², for the two new faces together."]}, "run_times": {"this_property": ["The learned potential PET-OMat, first guess at the structure, which DFT may not use (16 atoms): 8 s on 4 vCPUs (AMD EPYC).", "The learned potential PET-OMat, screening and relaxations of candidate slabs, 4 runs: from 31 s (at most 112 atoms, 1 face) to 76 s (at most 112 atoms, 7 faces) on 16 vCPUs, summing to 3.6 min.", "r²SCAN relaxation in a fixed cell, 4 runs (cell with vacuum): from 29 s (48 atoms, 36 k-points, 5 steps) to 66 s (64 atoms, 30 k-points, 6 steps) on 16 vCPUs (AMD EPYC), summing to 3.5 min.", "r²SCAN single point, 4 runs (cell with vacuum): from 31 s to 93 s (both of those: 48 atoms, 81 k-points) on 16 vCPUs (AMD EPYC), summing to 4.2 min.", "r²SCAN single point, 3 runs (16 atoms): from 79 s (1,134 k-points) to 2.6 min (1,386 k-points) on 4 vCPUs (AMD EPYC), summing to 5.5 min.", "Together these used 3.4 vCPU-hours.", "These runs were for 4 cuts of its faces together."]}}